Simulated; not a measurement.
{"material": "amorphous SiO₂/largely crystalline HfO₂ with an oxide layer of 75% Sc and 25% Ge", "family": "dipole layers between amorphous silica and largely crystalline hafnia", "design": {"dopant": "Ge", "codopant": "Sc", "share": 75}, "added_cations_1e14_per_cm2": {"Ge": 1.81, "Sc": 5.44}, "method": "Learned potentials made this structure. NEP89 quenched the two films, and PET-MAD relaxed them, and then, with every mass set to 25 u, melted the middle of the stack at 5000 K, held it at 3200 K for 4.5 ps, cooled it to 1400 K in 9 ps and then to 100 K, and relaxed it. r²SCAN at 500 eV (PAW, Γ point, dipole correction) then relaxed it for up to 12 steps, towards 0.12 eV/Å. Atoms tagged 0 stayed where the potentials put them, and those tagged 2 moved as one body. The undoped stacks' and crystalline oxides' values were calculated beforehand in the DFT code, with the same PAW files. A threshold shift is the vacuum step of a blank, which is the same stack with a layer of HfO₂, less this stack's.", "check_against_measurements": "This method missed its check: for six elements, differences between mean shifts were 0.32 V off, where 0.25 was allowed and predicting no change gives 0.44. That supports a large change's direction, and not its size. The other quantities are unchecked. No measured shift was compared for Ge. Measured with Sc alone, in other stacks: −0.05 V for a whole film of its oxide, with fixed charge taken out (Adachi et al., ECS Transactions 11(4), 157, 2007).", "limits": "There is no silicon channel, gate metal or fixed charge, and the layer was put at the interface by hand. The potentials have no explicit long-range electrostatics. PET-MAD's energies favour large dipoles more than r²SCAN's do, so it probably exaggerates differences between layers. The slab's free faces can set its gap. The melt's height is fixed by an assumed volume for each oxide, which the added thickness mostly repeats.", "note": "This is one small glass. Its step scatters from glass to glass by 0.6 to 1.2 V, depending on the layer, so only the mean of many is a prediction. A state's shares are as the DFT code divides it among the atoms, and another division would give other shares.", "zero_of_the_shifts": "The blank only adds HfO₂ to HfO₂, which should shift nothing, yet its vacuum step lies 0.26 ± 0.05 V from that of the stack with no layer, for an unknown cause. So the zero of these shifts is unsure by about that much, and those from the blank were mostly more negative than the measured ones. This layer's mean shift is negative from the blank and positive from the stack with no layer, so the calculation doesn't show which way it moves a threshold.", "threshold_shift_of_all_cells_V": {"mean": -0.05, "standard_error": 0.074, "cells": 128, "mean_from_the_stack_with_no_layer": 0.215}, "r2SCAN": {"vacuum_step_hafnia_less_silica_eV": 0.46, "slab_gap_eV": 3.737, "highest_filled_state_shares": {"O": 0.96, "Si": 0.0, "Hf": 0.04, "Sc": 0.0, "Ge": 0.0}, "lowest_empty_state_shares": {"O": 0.65, "Si": 0.23, "Hf": 0.03, "Sc": 0.09, "Ge": 0.01}, "threshold_shift_V": -1.344, "largest_force_left_eV_per_angstrom": 0.088, "dopants": {"Ge": {"effective_coordination_number": 3.91, "oxygen_bond_angstrom": 1.759, "share_of_its_oxygens_on_Si": 0.12, "share_of_its_oxygens_on_Hf": 0.38}, "Sc": {"effective_coordination_number": 4.58, "oxygen_bond_angstrom": 2.065, "share_of_its_oxygens_on_Si": 0.19, "share_of_its_oxygens_on_Hf": 0.62}}, "Si_O_Si_bridges": 45, "oxygens_on_one_Si": 6, "O_O_bonds": 0}, "structure_from_the_learned_potentials": {"cell_angstrom": [10.5, 10.5, 29.0], "elements": "O Si O O O O Si O O O Si O O Si O O Si Si Si O O Si O O O Si Si O Si O O O Si O O Si Si O O Si O Si O Si O O O O Si Si O O Si O O Si O O Si O O O O O O O Si O O O Si O O O Hf O O O O O Hf O O Hf O O Hf O O O Hf O O O Hf O O O Hf O Hf O O O O O O O O O O O Hf O O Hf Hf Hf O O Hf O O Hf Hf Hf Hf Hf Hf Hf O O O Hf Hf Hf O O O O O O Hf O Sc O O O Sc O O O Sc Ge O Sc O O Ge O O O Sc O Sc", "tags": "010010001011001101110100101100110100100110001000000100100001011101101111112212221112112212212112212111222112122222112122222121222111111121111212111111111111111111111", "positions_angstrom": [[7.891, 5.193, 6.468], [9.313, 1.878, 10.64], [6.822, 0.282, 8.198], [1.609, 0.13, 8.148], [2.04, 1.619, 10.296], [0.536, 1.276, 6.027], [8.693, 3.921, 7.132], [8.406, 7.182, 8.169], [4.887, 9.017, 12.142], [0.491, 7.145, 8.062], [8.936, 4.664, 10.232], [7.842, 1.841, 10.0], [2.058, 3.404, 5.518], [9.74, 7.282, 9.108], [9.815, 6.039, 10.222], [6.716, 8.692, 10.188], [4.563, 2.6, 8.407], [1.119, 8.438, 10.874], [3.554, 4.282, 10.785], [7.559, 4.952, 10.992], [5.439, 8.671, 7.901], [0.325, 0.298, 12.636], [3.94, 5.146, 5.379], [1.858, 6.798, 5.789], [2.627, 3.511, 11.936], [4.308, 0.776, 6.078], [7.277, 5.608, 12.477], [0.179, 9.97, 13.983], [6.03, 9.64, 9.052], [7.02, 7.79, 5.995], [6.282, 0.728, 12.352], [3.732, 0.984, 12.151], [7.302, 1.797, 8.464], [10.168, 8.501, 10.078], [4.41, 7.724, 5.634], [0.564, 7.515, 6.465], [5.653, 7.874, 11.149], [9.622, 7.086, 5.837], [4.414, 2.258, 5.329], [2.445, 1.888, 11.827], [9.487, 0.887, 11.899], [1.221, 1.483, 8.951], [6.127, 2.892, 8.504], [3.434, 6.524, 6.115], [4.456, 5.075, 11.832], [3.928, 3.719, 7.452], [5.436, 10.142, 5.721], [4.317, 1.161, 7.67], [8.194, 6.815, 6.589], [3.628, 3.622, 5.863], [8.135, 2.38, 7.18], [2.275, 7.996, 9.808], [0.884, 2.815, 6.447], [3.536, 6.479, 7.725], [10.175, 1.398, 9.36], [1.424, 10.497, 6.526], [8.848, 4.271, 8.693], [2.868, 0.084, 5.79], [5.616, 8.594, 6.284], [9.7, 3.443, 11.026], [0.703, 9.109, 6.208], [6.407, 6.95, 12.178], [1.268, 1.601, 12.873], [5.008, 0.024, 10.014], [10.112, 3.799, 6.359], [4.105, 3.042, 9.905], [3.274, 6.789, 9.319], [1.507, 2.741, 7.964], [4.651, 7.171, 10.1], [8.078, 9.442, 13.516], [4.987, 0.124, 11.641], [2.734, 5.356, 9.893], [1.398, 0.435, 17.701], [6.603, 7.602, 15.132], [10.114, 0.559, 22.141], [8.366, 9.943, 21.854], [2.955, 6.003, 20.048], [6.614, 9.621, 23.666], [8.365, 7.219, 21.662], [8.362, 1.97, 21.655], [8.536, 1.838, 19.463], [6.573, 4.584, 13.452], [6.158, 0.007, 15.19], [4.863, 8.474, 23.243], [5.144, 3.729, 19.154], [10.264, 5.89, 20.054], [1.363, 8.475, 23.247], [1.363, 4.697, 21.857], [3.324, 5.376, 16.439], [4.863, 9.944, 21.852], [8.363, 3.221, 23.241], [1.744, 8.051, 16.245], [8.364, 4.694, 21.855], [8.678, 6.173, 13.113], [6.622, 4.426, 17.969], [3.115, 1.928, 23.611], [3.118, 7.18, 23.619], [1.409, 5.782, 18.108], [6.614, 5.808, 22.146], [3.106, 0.732, 20.08], [1.317, 7.249, 19.59], [8.516, 0.756, 17.762], [4.861, 4.696, 21.856], [6.61, 7.18, 23.614], [6.613, 1.929, 23.609], [6.453, 2.638, 16.976], [4.577, 0.458, 17.83], [4.86, 7.221, 21.659], [0.103, 7.102, 14.575], [4.861, 1.97, 21.655], [10.11, 1.927, 23.614], [1.363, 9.945, 21.854], [3.113, 0.559, 22.14], [1.36, 7.223, 21.664], [8.172, 6.116, 18.082], [6.373, 3.26, 15.0], [8.365, 8.473, 23.245], [1.327, 6.025, 16.012], [3.112, 9.621, 23.667], [1.36, 1.972, 21.657], [4.862, 3.221, 23.241], [10.115, 9.62, 23.67], [10.111, 7.178, 23.623], [9.905, 4.831, 18.421], [10.113, 5.811, 22.149], [1.426, 1.653, 19.383], [1.362, 3.223, 23.243], [6.615, 0.558, 22.139], [3.112, 5.811, 22.148], [5.17, 6.563, 16.176], [10.216, 4.98, 16.453], [4.664, 8.471, 16.601], [6.613, 1.104, 19.767], [3.708, 4.911, 13.694], [3.461, 4.916, 18.497], [4.69, 1.77, 19.408], [6.613, 4.369, 23.669], [5.229, 5.967, 18.121], [9.977, 8.291, 18.861], [10.139, 0.596, 19.918], [8.15, 3.776, 19.064], [10.113, 4.368, 23.671], [3.038, 9.545, 17.139], [3.111, 4.369, 23.671], [6.536, 0.059, 17.324], [6.534, 5.017, 16.03], [2.466, 8.61, 18.766], [3.172, 9.702, 14.873], [10.098, 10.031, 17.793], [1.733, 5.142, 14.091], [7.053, 8.871, 18.27], [4.458, 3.336, 14.561], [0.196, 5.971, 13.006], [7.263, 0.421, 13.815], [1.219, 7.468, 12.182], [4.987, 8.916, 14.558], [1.216, 9.907, 11.555], [2.819, 2.992, 18.776], [8.412, 7.848, 18.013], [10.452, 2.964, 18.931], [9.068, 8.607, 16.495], [7.776, 2.0, 14.257], [8.503, 7.893, 14.63], [4.167, 6.766, 14.343], [1.58, 8.639, 14.293]]}, "structure_after_r2SCAN": {"cell_angstrom": [10.5, 10.5, 29.0], "elements": "O Si O O O O Si O O O Si O O Si O O Si Si Si O O Si O O O Si Si O Si O O O Si O O Si Si O O Si O Si O Si O O O O Si Si O O Si O O Si O O Si O O O O O O O Si O O O Si O O O Hf O O O O O Hf O O Hf O O Hf O O O Hf O O O Hf O O O Hf O Hf O O O O O O O O O O O Hf O O Hf Hf Hf O O Hf O O Hf Hf Hf Hf Hf Hf Hf O O O Hf Hf Hf O O O O O O Hf O Sc O O O Sc O O O Sc Ge O Sc O O Ge O O O Sc O Sc", "tags": "010010001011001101110100101100110100100110001000000100100001011101101111112212221112112212212112212111222112122222112122222121222111111121111212111111111111111111111", "positions_angstrom": [[7.891, 5.193, 6.468], [9.302, 1.882, 10.661], [6.822, 0.282, 8.198], [1.609, 0.13, 8.148], [2.058, 1.552, 10.284], [0.536, 1.276, 6.027], [8.693, 3.921, 7.132], [8.406, 7.182, 8.169], [4.821, 8.899, 12.065], [0.491, 7.145, 8.062], [8.876, 4.664, 10.218], [7.84, 1.83, 9.998], [2.058, 3.404, 5.518], [9.74, 7.282, 9.108], [9.782, 6.035, 10.231], [6.705, 8.652, 10.169], [4.563, 2.6, 8.407], [1.129, 8.413, 10.857], [3.539, 4.246, 10.796], [7.419, 4.932, 10.794], [5.439, 8.671, 7.901], [0.322, 0.24, 12.652], [3.94, 5.146, 5.379], [1.858, 6.798, 5.789], [2.593, 3.423, 11.894], [4.308, 0.776, 6.078], [7.157, 5.432, 12.345], [0.154, 9.881, 13.966], [6.03, 9.64, 9.052], [7.02, 7.79, 5.995], [6.294, 0.533, 12.351], [3.734, 0.896, 12.139], [7.302, 1.797, 8.464], [10.175, 8.503, 10.06], [4.41, 7.724, 5.634], [0.564, 7.515, 6.465], [5.645, 7.789, 11.102], [9.622, 7.086, 5.837], [4.414, 2.258, 5.329], [2.448, 1.795, 11.822], [9.512, 0.858, 11.88], [1.221, 1.483, 8.951], [6.127, 2.892, 8.504], [3.434, 6.524, 6.115], [4.385, 5.019, 11.888], [3.928, 3.719, 7.452], [5.436, 10.142, 5.721], [4.317, 1.161, 7.67], [8.194, 6.815, 6.589], [3.628, 3.622, 5.863], [8.135, 2.38, 7.18], [2.295, 7.977, 9.796], [0.884, 2.815, 6.447], [3.536, 6.479, 7.725], [10.176, 1.458, 9.363], [1.424, 10.497, 6.526], [8.848, 4.271, 8.693], [2.868, 0.084, 5.79], [5.616, 8.594, 6.284], [9.631, 3.467, 11.059], [0.703, 9.109, 6.208], [6.341, 6.834, 12.146], [1.283, 1.528, 12.882], [4.995, -0.006, 10.001], [10.112, 3.799, 6.359], [4.102, 3.024, 9.898], [3.266, 6.742, 9.319], [1.507, 2.741, 7.964], [4.676, 7.071, 10.039], [8.108, 9.147, 13.421], [4.973, 0.02, 11.635], [2.708, 5.315, 9.89], [1.254, -0.098, 17.512], [6.484, 7.249, 14.975], [9.961, -0.084, 21.879], [8.213, 9.3, 21.592], [2.794, 5.348, 19.791], [6.461, 8.978, 23.404], [8.212, 6.576, 21.4], [8.209, 1.326, 21.393], [8.377, 1.284, 19.198], [6.606, 4.26, 13.231], [6.114, -0.406, 15.092], [4.71, 7.83, 22.981], [4.971, 3.234, 18.917], [10.144, 5.258, 19.785], [1.21, 7.832, 22.985], [1.209, 4.053, 21.595], [3.16, 4.938, 16.052], [4.71, 9.301, 21.59], [8.21, 2.577, 22.979], [1.583, 7.687, 16.108], [8.211, 4.051, 21.593], [8.584, 5.96, 12.938], [6.443, 3.967, 17.755], [2.962, 1.285, 23.348], [2.965, 6.536, 23.357], [1.288, 5.248, 17.822], [6.46, 5.165, 21.884], [2.949, 0.171, 19.819], [1.199, 6.66, 19.362], [8.337, 0.169, 17.529], [4.708, 4.053, 21.594], [6.457, 6.537, 23.352], [6.459, 1.285, 23.347], [6.272, 2.297, 16.695], [4.426, 0.01, 17.624], [4.706, 6.577, 21.397], [-0.038, 6.882, 14.386], [4.708, 1.326, 21.393], [9.957, 1.284, 23.352], [1.21, 9.302, 21.592], [2.96, -0.084, 21.878], [1.207, 6.579, 21.402], [8.004, 5.577, 17.966], [6.292, 2.949, 14.767], [8.212, 7.829, 22.983], [1.102, 5.69, 15.791], [2.959, 8.978, 23.405], [1.207, 1.329, 21.395], [4.709, 2.577, 22.979], [9.962, 8.976, 23.408], [9.958, 6.534, 23.361], [9.731, 4.266, 18.153], [9.96, 5.167, 21.887], [1.27, 1.13, 19.174], [1.208, 2.58, 22.981], [6.462, -0.086, 21.877], [2.959, 5.168, 21.886], [5.05, 6.222, 16.02], [9.978, 4.663, 16.197], [4.639, 8.137, 16.507], [6.447, 0.536, 19.442], [3.492, 4.645, 13.719], [3.275, 4.367, 18.186], [4.522, 1.282, 19.2], [6.459, 3.726, 23.406], [4.988, 5.483, 17.894], [9.889, 7.723, 18.722], [9.984, 0.023, 19.652], [7.985, 3.205, 18.775], [9.96, 3.725, 23.409], [2.907, 9.116, 17.053], [2.958, 3.726, 23.408], [6.355, -0.611, 17.274], [6.392, 4.685, 15.825], [2.38, 8.029, 18.605], [3.069, 9.364, 14.815], [9.966, 9.488, 17.628], [1.491, 4.884, 13.877], [6.92, 8.263, 18.288], [4.382, 3.011, 14.289], [0.086, 5.827, 12.769], [7.263, 0.088, 13.812], [1.188, 7.391, 12.114], [4.872, 8.583, 14.44], [1.225, 9.864, 11.556], [2.661, 2.446, 18.524], [8.293, 7.293, 17.958], [10.278, 2.387, 18.621], [8.894, 8.059, 16.422], [7.787, 1.663, 14.247], [8.374, 7.53, 14.511], [4.029, 6.544, 14.228], [1.447, 8.413, 14.197]]}, "run_times": ["melt and quench of 2 cells with the learned potential PET-MAD, 64 runs (165 atoms): 1,991 to 5,880 s each on 4 vCPUs (AMD EPYC, Intel Xeon).", "r²SCAN relaxation, 128 runs (165 atoms): 129 to 1,307 s each on 16 vCPUs (AMD EPYC, Intel Xeon).", "HSE06 single point, 4 runs (165 atoms): 437 to 1,139 s each on 16 vCPUs (AMD EPYC, Intel Xeon)."]}